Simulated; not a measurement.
{"formula": "SrLaAuTe2Se", "space_group": "Cmcm", "property": "Seebeck coefficient against doping and temperature", "of": {"carriers": "electrons"}, "method": {"name": "Boltzmann equation at a constant relaxation time, on r²SCAN's bands with spin–orbit coupling and without rVV10", "program": "The DFT code and BoltzTraP2 26.3.1", "known_error": "In our only tests with gaps over 1 eV in r²SCAN, on three oxides and TiCoSb, whose gaps reach 2.2 eV, it fell short of all 14 measured coefficients, typically by a third. Our checks add no k-points between the lines that a note describes, so a value can occasionally be off by several times what they show, above all where many bands cross near an edge, as in a supercell."}, "notes": ["Each mass is that of one parabolic band with as many electrons and the same conductivity or Seebeck coefficient. Those are of the electrons alone, and count the undoped crystal's own among them.", "The values without an axis are for grains of all orientations side by side.", "While one sign of carrier conducts, the coefficient depends on how the relaxation time changes with energy, and not on its length. The second set of values has scattering in proportion to the density of states, which in doped crystals missed measurements by more, nearly always falling short, and sometimes had the wrong sign.", "The highest power factor is sought among the dopings of 10¹⁷ to 10²¹ per cm³ that give the coefficient the carriers' own sign, and leave the Fermi level within 0.5 eV of the gap.", "Doping only moves the Fermi level in the static crystal's bands, which is crude at 10²¹ per cm³. Phonon drag and polarons are left out, and whether the crystal can be so doped or so heated isn't calculated.", "The remaining notes are on the crystal's structure and ground state.", "Without spin–orbit coupling, a narrow gap in r²SCAN+rVV10 of a compound of Sb, Te, Hg or Tl can be too wide as well as too narrow.", "With spin–orbit coupling a gap in r²SCAN+rVV10 is usually too narrow, so it needn't be nearer the real one than the gap without."], "caution": "Some of these results are doubtful; see the notes after them.", "structure": {"cell": {"a": 4.422, "b": 14.616, "c": 11.108}, "sites": [["Sr", "4c", 0, 0.2649, 0.25], ["La", "4a", 0, 0, 0], ["Au", "4c", 0, 0.5269, 0.25], ["Te", "8f", 0, 0.3476, 0.5652], ["Se", "4c", 0, 0.9178, 0.25]], "relaxed_in": "r²SCAN+rVV10", "starting_structure": "a calculated one from the Open Quantum Materials Database"}, "values": {"net_doping_per_cm3": [1e+18, 1e+19, 1e+20, 1e+21], "seebeck_coefficient_microvolt_per_K": {"300 K": [-456, -263, -105, -31], "600 K": [-560, -364, -182, -64], "900 K": [-610, -427, -238, -93]}, "seebeck_coefficient_with_scattering_by_density_of_states_microvolt_per_K": {"300 K": [-381, -198, -48, -12], "600 K": [-484, -288, -110, -25], "900 K": [-531, -348, -161, -42]}, "seebeck_coefficient_by_axis_microvolt_per_K": {"a": {"300 K": [-462, -268, -109, -38], "600 K": [-572, -376, -196, -74], "900 K": [-628, -444, -255, -103]}, "b": {"300 K": [-448, -256, -100, -16], "600 K": [-544, -347, -162, -41], "900 K": [-574, -401, -210, -68]}, "c": {"300 K": [-454, -261, -100, -21], "600 K": [-552, -355, -172, -50], "900 K": [-600, -413, -223, -77]}}, "conductivity_over_relaxation_time_1e18_per_ohm_m_s": {"300 K": [0.064, 0.63, 5.5, 30], "600 K": [0.052, 0.52, 4.7, 30], "900 K": [0.044, 0.43, 4.0, 29]}, "conductivity_over_relaxation_time_by_axis_1e18_per_ohm_m_s": {"a": {"300 K": [0.092, 0.91, 8.2, 59], "600 K": [0.08, 0.79, 7.4, 58], "900 K": [0.072, 0.7, 6.8, 56]}, "b": {"300 K": [0.05, 0.48, 4.0, 14], "600 K": [0.037, 0.36, 3.2, 13], "900 K": [0.028, 0.27, 2.5, 13]}, "c": {"300 K": [0.051, 0.5, 4.3, 18], "600 K": [0.04, 0.39, 3.5, 18], "900 K": [0.032, 0.31, 2.9, 17]}}, "undoped_seebeck_coefficient_microvolt_per_K": {"600 K": -196, "900 K": -136}, "undoped_seebeck_coefficient_with_scattering_by_density_of_states_microvolt_per_K": {"600 K": -86, "900 K": -100}, "undoped_seebeck_coefficient_by_axis_microvolt_per_K": {"a": {"600 K": -238, "900 K": -208}, "b": {"600 K": 22, "900 K": 110}, "c": {"600 K": -373, "900 K": -285}}, "undoped_conductivity_over_relaxation_time_1e18_per_ohm_m_s": {"600 K": 0.00013, "900 K": 0.0081}, "undoped_conductivity_over_relaxation_time_by_axis_1e18_per_ohm_m_s": {"a": {"600 K": 0.0002, "900 K": 0.012}, "b": {"600 K": 0.00011, "900 K": 0.0068}, "c": {"600 K": 8.9e-05, "900 K": 0.0051}}, "undoped_carriers_of_each_sign_per_cm3": {"600 K": 1500000000000000.0, "900 K": 1.1e+17}, "fermi_level_above_the_conduction_band_bottom_eV": {"300 K": [-0.07, 0.0, 0.09, 0.31], "600 K": [-0.2, -0.08, 0.06, 0.3], "900 K": [-0.37, -0.19, 0.01, 0.29]}, "conductivity_mass_in_electron_masses": {"300 K": [0.44, 0.45, 0.51, 0.93], "600 K": [0.54, 0.55, 0.6, 0.95], "900 K": [0.65, 0.66, 0.7, 0.99]}, "seebeck_mass_in_electron_masses": {"300 K": [0.75, 0.76, 0.82, 1.0], "600 K": [0.84, 0.84, 0.89, 1.1], "900 K": [0.92, 0.92, 0.95, 1.1]}, "highest_power_factor_over_relaxation_time_1e10_W_per_m_K2_s": {"300 K": 6.1, "600 K": 16, "900 K": 28}, "doping_at_that_power_factor_per_cm3": {"300 K": 6e+19, "600 K": 2e+20, "900 K": 4e+20}, "seebeck_coefficient_at_that_power_factor_microvolt_per_K": {"300 K": -132, "600 K": -143, "900 K": -149}, "gap_of_these_bands_eV": 1.07}, "ground_state": {"method": "r²SCAN+rVV10", "program": "dft", "energy_above_hull_meV_per_atom": 73, "magnetic_order": "none"}, "notes_on_the_results": {"notes": ["The undoped crystal's own electrons and holes change the coefficient by 10 μV/K or more up to 10¹⁸ per cm³ at 900 K, and the second set's often at heavier doping and lower temperature too. Those values hang on the gap, and on giving electrons and holes the same relaxation time. r²SCAN usually makes a gap too narrow.", "The bands have a gap of 1.07 eV, against a gap of 1.20 eV without spin–orbit coupling. r²SCAN puts empty f bands too low and filled ones too high, so these results would be unreliable if the narrow f bands of La lay near a band edge, which this calculation doesn't tell.", "Within 0.3 eV of their bottom, the conduction bands have minima at Γ (one valley), at the zone-boundary point k = (0, 1, 0) (one valley, 0.01 eV higher) and at the zone-boundary point k = (0, 1, 0) (one valley, 0.10 eV higher). Here k is in the reciprocal axes of the conventional cell. Valleys with a barrier of under 15 meV between them count as one. Where two bands cross, the interpolation can make the crossing look like a valley.", "The sums count the calculated bands' states within 1.2 eV of the band edges, with BoltzTraP2's limit on the Fermi function's argument (fd._FD_XMAX) set to 60. For the second set, our script finds the mean squared velocity at each energy in bins of 0.005 meV, on up to eight randomly shifted k-meshes.", "BoltzTraP2 interpolated the bands from 280 k-points that symmetry leaves distinct, and misses further points near the edges by about 1 meV. The crystal's lattice planes lie up to 11.1 Å apart, so each k-point near a band edge was put on a line of 12 across the zone, at right angles to those planes. As a check, the sums were repeated with lines of half as many, and with a Fourier series that is smoother from one line to the next, each time with other random shifts. That changes the given tables of Seebeck coefficients and conductivities by 5% or less, with a coefficient's size taken as at least 86 μV/K and at most 500.", "The undoped values hang on the gap, and the coefficient above all on the assumption that electrons and holes have the same relaxation time. At 600 K they hold only for a perfect crystal, since a real one's defects can outnumber so few carriers. At 300 K so few carriers cross the gap that they aren't given."]}, "run_times": {"this_property": ["r²SCAN single point, 2 runs (12 atoms): 17 s (24 k-points) and 30 s (120 k-points) on 4 vCPUs (AMD EPYC).", "r²SCAN single point with band energies (12 atoms, 24 k-points, bands at 52 k-points): 10 s on 16 vCPUs (AMD EPYC).", "r²SCAN single point with band energies (12 atoms, 24 k-points, bands at 4 k-points): 16 s on 4 vCPUs (AMD EPYC).", "r²SCAN+SOC single point with band energies, 3 runs (12 atoms, 24 k-points): from 16 s (bands at 28 k-points) to 43 s (bands at 66 k-points) on 16 vCPUs, summing to 77 s.", "r²SCAN+SOC single point with band energies (12 atoms, 24 k-points, bands at 181 k-points): 5.0 min on 16 vCPUs (Intel Xeon).", "BoltzTraP2, band interpolation and Boltzmann transport, 3 runs (12 atoms, 10 bands): from 6 s (189 irreducible k-points) to 8 s (280 irreducible k-points) on 4 vCPUs (AMD EPYC), summing to 21 s.", "BoltzTraP2, band interpolation and search for valleys (12 atoms, 10 bands, 105 irreducible k-points): 3 s on 4 vCPUs (AMD EPYC).", "Together these used 1.8 vCPU-hours."]}}